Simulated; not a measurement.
{"title": "Selective deposition: the packing of a layer of ethanedithiol [1,2-ethanedithiol] on bare Cu(111)", "series": [{"series": "Selective deposition: a layer of ethanedithiol [1,2-ethanedithiol] on each surface", "what_changes": "the surface"}, {"series": "Selective deposition: a layer of each inhibitor on bare Cu(111)", "what_changes": "the inhibitor"}], "layer": "a layer of C₂H₅S₂ from ethanedithiol, held by S–Cu bonds", "equation": "ethanedithiol → C₂H₅S₂* + ½ H₂", "notation": "A star marks what is bound to the surface.", "method": {"slab": "The slab was cut from the bulk crystal, with 4 atomic layers. The lowest 2 are held at the bulk's places. Its pattern was then repeated in a wider cell. For this record DFT relaxed all but the 54 held atoms of the slab's 108 (Cu₁₀₈), in a periodic cell of 13.08 by 13.08 Å at 120° (1.48 nm²) that is 25 Å high.", "dft": "Plane-wave PAW DFT, with a cutoff of 510 eV (around which the plane waves fade out), a 2×2 mesh of k-points shifted from Γ by 0.5 and 0.5 of a step, Gaussian smearing of 0.2 eV and a dipole correction. Each gas is one molecule in a box, at the same cutoff. Structures were converged on r²SCAN+rVV10's own forces, nearly always to 0.04 eV/Å, and to 0.1 unless a doubt says otherwise, by our optimiser, in which a learned potential only chooses the next point. Each energy is then a single point with a search for lower electronic states, magnetic ones included. The values in optB88-vdW, rev-vdW-DF2 and RPBE are such single points on r²SCAN+rVV10's structures, and not those methods' own minima or saddles. RPBE has no dispersion term, so can put a state that dispersion binds, as it does a large adsorbed molecule, far too high.", "form": "Its form is the product of a first reaction on the clean face: scission of its S–H bond. Our rule on r²SCAN+rVV10's rates picked it as the likeliest to last, of the forms that were calculated. The hydrogen that it leaves on the face is taken to go as H₂, with no barrier calculated. The fragment may well go on to lose more, which this layer leaves out.", "search": "Molecules were added one at a time, from 981 starts in all, which the potential PET-MAD (PET-MAD-S 1.6, learned from r²SCAN without spin), with D3(BJ) added, relaxed and ranked. The molecules could change their sites, and evenly spaced starts were tried too. The best were also annealed from 450 K with a second learned potential. At each listed coverage DFT took a few steps from the best few of each search, and relaxed the lowest. A lower packing may exist.", "lower_forms": "In r²SCAN+rVV10, the search for a precursor's reactions on this layer found the layer with a hole 0.25 eV lower. DFT relaxed each such form, in which molecules or protons have moved. The energies below are the lowest forms', but the structures, their other properties and the run times are the first search's. RPBE wasn't run on all those forms, so some energies lack it."}, "known_errors": ["This method's transition states missed our check against measurements: r²SCAN+rVV10 put 18 of 19, mostly of small molecules on silicon and metals, lower against the gas than experiments do, and was off by 0.38 eV on average (76% of their mean size, or 3.7 decades in a rate at 250 °C), and rev-vdW-DF2 by 0.30 eV (59%). A second check judged r²SCAN+rVV10's mean errors by pass marks that we fixed beforehand. Its measurements are mostly of small molecules, and its desorptions mostly of weakly bound ones, near 200 K. The 55 free-energy barriers to desorption from metals were 22% off, mostly too high, which passes, but is no better than guessing one value for all (rev-vdW-DF2 was 30% off, mostly too low, and misses). Without Au and Ag r²SCAN+rVV10's error is 32%, which would miss. The 31 on bare oxides and graphite were 18% off, which passes (rev-vdW-DF2 was 29% off, and misses). The 20 prefactors of desorption were 1.5 decades off, mostly too high, which only just passes, but is no better than guessing one value for all. The 16 free-energy barriers to a first reaction on metals were 26% off, mostly too low, which misses (rev-vdW-DF2 was 26% off, mostly too low, and misses). The 14 free-energy barriers to a layer's decomposition on metals were 51% off, mostly too high, which misses, and is no better than guessing one value for all (rev-vdW-DF2 was 50% off, and misses). The worst was four times too high, in a perfect layer that left its fragments no free site, and 3 more layers gave no value. The 10 chances that a precursor reacts at a collision were 4.2 decades off, too high in 8, which misses, and is no better than guessing one value for all (rev-vdW-DF2 was 4.0 decades off, too high in 8, and misses). About half of those references are our estimates from the dose that saturates a face, whereas the calculation is for its best site. The 12 chances that H₂ or CH₄ reacts at a collision with a metal were 1.6 decades off, too high in 12, which passes (rev-vdW-DF2 was 1.0 decades off, too high in 10, and passes). The 43 full layers' densities were 27% off, which misses. On metals the outcome was right for 42 of 43 molecules that react on heating, and 18 of 27 that leave whole, which misses. Another 5 of its slowest cases hadn't ended. No rate was checked for a precursor of Mo, Ru or Hf, on a native oxide, or for any precursor on a layer.", "Of 30 random early layers that were searched again, twice as hard and from another seed, 28 (nine on conductors) were compared in r²SCAN+rVV10, as the other two had since been given another form. The full layer's count changed in 10 (36%), by one molecule in seven and by two in three, so its density is rough. At the same coverage the mean energy of adding moved by 0.05 eV on average (4% of its mean size), either way. The first molecule's moved by over 0.1 eV in five, and by 0.69 eV (32%) at most.", "Every molecule takes one form, that of the first on the clean face, and counts only if it lies about as close to the face as that. Later reactions, such as further bonds to the face or cross-links, are left out, as are the barriers to adding each molecule. The cell holds a whole number of molecules, so the density comes in steps of 0.67 per nm². A real layer has disorder and gaps that so small a cell can't show.", "Energies are electronic ones, extrapolated to no smearing, with no zero-point, thermal or entropy terms and no spin–orbit coupling. They hold for this slab and coverage, and the slab's size wasn't varied for this case.", "These are calculated steps on ideal slabs, and no forecast of whether or where a film grows, even where the methods agree. A rule that we built on such steps called 22 of 50 published cases of selective deposition rightly (44%), where always saying “no selectivity” gets 25."], "coverages": {"about": "An energy of adding is the equation's, for each molecule that was added since the row before, and is negative where that is favourable. Heights are those of each molecule's top atom above the clean face's four highest heavy atoms. The hidden share and the widest opening (a circle's diameter) are of the molecules' van der Waals spheres, seen from straight above. The spacing is the mean distance to the nearest molecule's foot. Charges are Bader's, for each molecule's largest fragment. All but the energies are r²SCAN+rVV10's.", "in_order": [{"molecules": 0, "per_nm2": 0.0, "dipole_e_Å": 0.01, "work_function_eV": 4.94}, {"molecules": 1, "per_nm2": 0.7, "energy_of_adding_eV": {"r²SCAN+rVV10": -1.85, "rev-vdW-DF2": -1.48, "optB88-vdW": -1.5, "RPBE": -0.29}, "bonds_to_the_face": {"S–Cu": {"for_each_molecule": 3.0, "mean_Å": 2.29}}, "heights_Å": [4.3], "spacing_Å": 13.1, "hidden_share": 0.2, "widest_opening_Å": 9.1, "charge_e": -0.31, "dipole_e_Å": 0.62, "work_function_eV": 4.21}, {"molecules": 2, "per_nm2": 1.3, "bonds_to_the_face": {"S–Cu": {"for_each_molecule": 3.0, "mean_Å": 2.3}}, "heights_Å": [4.3, 4.3], "spacing_Å": 6.2, "hidden_share": 0.4, "widest_opening_Å": 7.1, "charge_e": -0.35, "dipole_e_Å": 1.05, "work_function_eV": 3.7}, {"molecules": 3, "per_nm2": 2.0, "bonds_to_the_face": {"S–Cu": {"for_each_molecule": 3.0, "mean_Å": 2.32}}, "heights_Å": [4.3, 4.3, 4.3], "spacing_Å": 5.1, "hidden_share": 0.59, "widest_opening_Å": 4.9, "charge_e": -0.38, "dipole_e_Å": 1.36, "work_function_eV": 3.31}, {"molecules": 4, "per_nm2": 2.7, "bonds_to_the_face": {"S–Cu": {"for_each_molecule": 3.2, "mean_Å": 2.33}}, "heights_Å": [4.3, 4.3, 4.3, 4.4], "spacing_Å": 5.2, "hidden_share": 0.78, "widest_opening_Å": 2.8, "charge_e": -0.41, "dipole_e_Å": 1.63, "work_function_eV": 2.97}, {"molecules": 5, "per_nm2": 3.4, "bonds_to_the_face": {"S–Cu": {"for_each_molecule": 3.4, "mean_Å": 2.37}}, "heights_Å": [4.2, 4.3, 4.3, 4.3, 4.6], "spacing_Å": 4.2, "hidden_share": 0.91, "widest_opening_Å": 2.1, "charge_e": -0.43, "dipole_e_Å": 1.79, "work_function_eV": 2.77}, {"molecules": 6, "per_nm2": 4.0, "bonds_to_the_face": {"S–Cu": {"for_each_molecule": 3.2, "mean_Å": 2.34}}, "formulas_after_protons_moved": {"C₂H₅S₂": 4, "C₂H₆S₂": 1, "C₂H₄S₂": 1}, "heights_Å": [4.0, 4.3, 4.4, 4.5, 4.5, 6.0], "spacing_Å": 3.9, "hidden_share": 0.97, "widest_opening_Å": 0.7, "charge_e": -0.44, "dipole_e_Å": 1.48, "work_function_eV": 3.14}, {"molecules": 7, "per_nm2": 4.7, "bonds_to_the_face": {"S–Cu": {"for_each_molecule": 2.7, "mean_Å": 2.33}}, "heights_Å": [4.3, 4.5, 5.3, 5.5, 5.8, 5.9, 6.5], "spacing_Å": 3.9, "hidden_share": 0.98, "widest_opening_Å": 0.7, "charge_e": -0.4, "dipole_e_Å": 0.63, "work_function_eV": 4.17}, {"molecules": 8, "per_nm2": 5.4, "bonds_to_the_face": {"S–Cu": {"for_each_molecule": 2.9, "mean_Å": 2.32}}, "heights_Å": [4.5, 5.3, 5.9, 6.0, 6.0, 6.1, 6.2, 6.2], "spacing_Å": 3.9, "hidden_share": 0.99, "widest_opening_Å": 0.5, "charge_e": -0.41, "dipole_e_Å": 0.4, "work_function_eV": 4.45}, {"molecules": 9, "per_nm2": 6.1, "is": "the full layer", "bonds_to_the_face": {"S–Cu": {"for_each_molecule": 3.0, "mean_Å": 2.31}}, "heights_Å": [6.0, 6.0, 6.0, 6.1, 6.1, 6.1, 6.1, 6.2, 6.2], "spacing_Å": 3.9, "hidden_share": 0.98, "widest_opening_Å": 0.4, "charge_e": -0.41, "dipole_e_Å": 0.32, "work_function_eV": 4.55}, {"molecules": 10, "per_nm2": 6.7, "is": "one more than the full layer", "bonds_to_the_face": {"S–Cu": {"for_each_molecule": 3.0, "mean_Å": 2.33}}, "heights_Å": [6.1, 6.1, 6.2, 6.2, 6.2, 6.3, 6.4, 6.5, 6.5, 6.7], "spacing_Å": 3.6, "hidden_share": 0.99, "widest_opening_Å": 0.7, "charge_e": -0.41, "dipole_e_Å": 0.38, "work_function_eV": 4.48}]}, "full_layer": {"criterion": "By our own criterion the layer is full once further molecules would each gain over 1.2 eV less than the first, on average. That is, roughly and within bounds of our own, how much more weakly a molecule could bind and still be taken up and stay at 200 °C.", "molecules": 9, "per_nm2": 6.1, "count_by_each_method_among_the_listed_coverages": {"r²SCAN+rVV10": 9, "rev-vdW-DF2": 9, "optB88-vdW": 9, "RPBE": 9}}, "values": [{"quantity": "the energy of adding the first molecule", "eV": {"r²SCAN+rVV10": -1.85, "rev-vdW-DF2": -1.48, "optB88-vdW": -1.5, "RPBE": -0.29}, "agreement": "The slab's 3 methods with dispersion agree on the sign, and span 0.37 eV, or 20% of r²SCAN+rVV10's value. RPBE, without dispersion, has the same sign as r²SCAN+rVV10."}, {"quantity": "the mean energy of adding a molecule, up to the full layer", "eV": {"r²SCAN+rVV10": -1.55, "rev-vdW-DF2": -1.27, "optB88-vdW": -1.36, "RPBE": -0.06}, "agreement": "The slab's 3 methods with dispersion agree on the sign, and span 0.28 eV, or 18% of r²SCAN+rVV10's value. RPBE, without dispersion, has the same sign as r²SCAN+rVV10."}], "notes": ["On a 3×3 mesh of k-points, r²SCAN+rVV10 moves the first molecule's energy by +0.00 eV (0%).", "On a 3×3 mesh of k-points, r²SCAN+rVV10 moves the full layer's mean energy by -0.01 eV (0%)."], "structure": {"about": "The full layer as r²SCAN+rVV10 relaxed it, in Å, without the hydrogens on carbon. The vacuum lies along +z.", "cell_in_the_plane": [[13.08, 0.0], [-6.54, 11.33]], "molecules": ["S 4.50 11.74 18.05; C 4.23 10.63 16.63; C 4.60 11.27 15.31; S 4.26 10.06 13.95; H 5.81 11.51 18.21", "S 8.86 4.11 18.08; C 8.61 3.04 16.62; C 8.97 3.72 15.32; S 8.64 2.53 13.93; H 10.18 3.88 18.23", "S 6.78 7.94 18.07; C 6.50 6.86 16.62; C 6.81 7.53 15.30; S 6.46 6.32 13.94; H 8.09 7.69 18.21", "S -1.76 7.12 18.16; C -2.67 7.39 16.61; C -1.81 7.35 15.37; S -2.91 7.50 13.89; H -1.02 8.25 18.14", "S -3.91 11.39 18.15; C -4.87 11.29 16.61; C -4.02 11.16 15.37; S -5.12 11.26 13.89; H -3.67 10.08 18.30", "S 0.52 3.93 18.16; C -0.46 3.74 16.64; C 0.38 3.78 15.38; S -0.76 3.73 13.91; H 1.09 2.71 18.16", "S 5.06 3.15 18.09; C 4.01 3.35 16.61; C 4.79 3.41 15.32; S 3.59 3.68 13.92; H 5.58 4.39 18.08", "S 3.00 7.14 18.07; C 1.90 7.39 16.64; C 2.60 7.12 15.32; S 1.40 7.46 13.93; H 2.70 5.84 18.27", "S 7.18 -0.61 18.08; C 6.12 -0.37 16.61; C 6.92 -0.32 15.32; S 5.73 -0.07 13.91; H 7.40 0.69 18.34"], "atoms_of_the_face_that_they_are_bonded_to": "Cu -1.44 5.04 12.14; Cu -1.43 2.41 12.15; Cu 0.74 3.75 12.14; Cu 2.91 5.07 12.14; Cu 0.74 1.26 12.13; Cu 2.91 2.45 12.15; Cu 5.07 3.80 12.14; Cu 7.29 5.02 12.14; Cu -5.79 9.96 12.15; Cu 2.92 -0.03 12.13; Cu 5.09 1.30 12.13; Cu 7.22 2.56 12.16; Cu 9.47 3.72 12.14; Cu -3.62 8.82 12.12; Cu -1.45 10.00 12.15; Cu 7.25 0.02 12.14; Cu 9.47 1.24 12.14; Cu -3.61 6.19 12.16; Cu -1.43 7.53 12.13; Cu 0.73 8.85 12.13; Cu 2.86 10.11 12.16; Cu 11.65 -0.06 12.15; Cu 0.73 6.23 12.16; Cu 2.89 7.57 12.15; Cu 5.11 8.79 12.14; Cu 5.04 6.33 12.16; Cu 7.29 7.50 12.14"}, "run_times": ["search for a layer's packing with the learned potential PET-MAD and D3(BJ), 10 runs (117 to 198 atoms): 266 to 1,573 s each on 32 vCPUs (AMD EPYC, Intel Xeon).", "r²SCAN+rVV10 relaxation, with the learned potential PET-MAD choosing the steps, 3 runs (108 to 180 atoms): 65 to 869 s each on 16 vCPUs (AMD EPYC, Intel Xeon).", "r²SCAN+rVV10 single point, with a search for lower electronic states, 13 runs (108 to 198 atoms): 758 to 2,644 s each on 16 vCPUs (AMD EPYC, Intel Xeon).", "anneals by molecular dynamics, and relaxations with a learned potential, and not DFT, 10 runs (117 to 198 atoms): 125 to 167 s each on one shared H100.", "r²SCAN+rVV10 start of a relaxation, with the learned potential PET-MAD choosing the steps, 50 runs (117 to 198 atoms): 114 to 872 s each on 16 vCPUs (AMD EPYC, Intel Xeon).", "r²SCAN+rVV10 relaxation of a molecule in the DFT code, with the learned potential PET-MAD choosing the steps, 2 runs (2 to 10 atoms): 13 to 46 s each on 8 vCPUs (AMD EPYC, Intel Xeon).", "r²SCAN+rVV10 single point of a molecule in the DFT code, with a search for lower electronic states, 2 runs (2 to 10 atoms): 14 to 30 s each on 8 vCPUs (AMD EPYC, Intel Xeon).", "search for a layer's weakest molecule with the learned potential PET-MAD and D3(BJ) (189 atoms): 63 s on 16 vCPUs (AMD EPYC).", "rev-vdW-DF2 single point, with a search for lower electronic states, 12 runs (108 to 198 atoms): 336 to 1,607 s each on 16 vCPUs (AMD EPYC, Intel Xeon).", "optB88-vdW single point, with a search for lower electronic states, 12 runs (108 to 198 atoms): 384 to 1,640 s each on 16 vCPUs (AMD EPYC, Intel Xeon).", "RPBE single point, with a search for lower electronic states, 12 runs (108 to 198 atoms): 448 to 1,777 s each on 16 vCPUs (AMD EPYC, Intel Xeon).", "rev-vdW-DF2 single point of a molecule in the DFT code, with a search for lower electronic states, 2 runs (2 to 10 atoms): 14 to 63 s each on 8 vCPUs (AMD EPYC, Intel Xeon).", "optB88-vdW single point of a molecule in the DFT code, with a search for lower electronic states, 2 runs (2 to 10 atoms): 14 to 63 s each on 8 vCPUs (AMD EPYC, Intel Xeon).", "RPBE single point of a molecule in the DFT code, with a search for lower electronic states, 2 runs (2 to 10 atoms): 7 to 31 s each on 8 vCPUs (AMD EPYC, Intel Xeon).", "r²SCAN+rVV10 single point, with a search for lower electronic states, 3 runs (108 to 189 atoms): 589 to 641 s each on 32 vCPUs (AMD EPYC)."]}